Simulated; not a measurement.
{"formula": "Pb5Zr4TiO15", "space_group": "Cm", "property": "point defect", "of": {"defect": "Ti vacancy"}, "method": {"name": "r²SCAN supercell at one k-point, searched from several starting structures in PBEsol, corrected for its size, and set against HSE06's band edges", "program": "VASP 6.6.1, with our DFT code for the band edges and the permittivity, and pydefect 0.10.1 for the correction", "known_error": "This sort of defect wasn't checked systematically, but donors' levels deeper than 0.1 eV were 0.4 eV from measured ones on average, and anion vacancies' 0.6 eV; formation energies were 0.5 eV off for Schottky and Frenkel pairs, nearly all in halides, and a like calculation of neutral oxygen vacancies was 0.8 eV off."}, "notes": ["Charges from +4 to −4 were calculated, in a supercell of 125 atoms whose images lie 9.3 Å apart. There, at one mean-value k-point, away from Γ, VASP relaxed 53 defect structures with PBEsol, and then, with r²SCAN, the best at each charge that the defect held. A relaxation stops, often at its first step in the second functional, once it is predicted to gain under 4 meV more in the first or 8 meV in the second, and that gain is counted. One that runs out of steps may have up to 50 meV left. The size correction (after Kumagai and Oba) uses a static permittivity of 22 to 62 by axis.", "Each charge's spin was chosen at a k-point that splits degenerate levels, and in PBEsol unless another came close there, so a higher one may be the true one. Only the nearest neighbours are listed, so longer bonds may be left out. In such a compound of Pb and Ti, HSE06's gap may be too wide as well as too narrow, and the levels' depths err with it. The edges' error also passes into the formation energies of charged states, and of those with a shallow or localised carrier.", "The remaining notes are on the crystal's structure and ground state.", "In a wide-gap oxide of Ti, V, Nb, Ta, Mo or W, the gap in r²SCAN is typically 0 to 15% below the measured edge of absorption, by our tests.", "With spin–orbit coupling a gap in r²SCAN is usually too narrow, so it needn't be nearer the real one than the gap without."], "caution": "Some of these results are doubtful; see the notes after them.", "structure": {"cell": {"a": 5.959, "b": 5.865, "c": 20.567, "beta": 90.74}, "sites": [["Pb", "2a", 0, 0, 0], ["Pb", "2a", 0.0004, 0, 0.204], ["Pb", "2a", -0.0019, 0, 0.7963], ["Pb", "2a", -0.0017, 0, 0.408], ["Pb", "2a", 0.9945, 0, 0.5936], ["Zr", "2a", 0.4425, 0, 0.704], ["Zr", "2a", 0.4457, 0, 0.315], ["Zr", "2a", 0.4443, 0, 0.9077], ["Zr", "2a", 0.4455, 0, 0.1115], ["Ti", "2a", 0.468, 0, 0.5099], ["O", "2a", 0.3956, 0, 0.6049], ["O", "2a", 0.4003, 0, 0.0126], ["O", "2a", 0.4, 0, 0.421], ["O", "2a", 0.3993, 0, 0.8088], ["O", "2a", 0.402, 0, 0.2165], ["O", "4b", 0.1554, 0.2525, 0.5147], ["O", "4b", 0.1613, 0.2368, 0.7122], ["O", "4b", 0.1637, 0.2364, 0.1196], ["O", "4b", 0.1655, 0.2375, 0.3231], ["O", "4b", 0.1624, 0.2363, 0.9157]], "relaxed_in": "r²SCAN", "starting_structure": "a calculated one from the Materials Project"}, "values": {"host_band_gap_eV": 3.99, "stable_charges": [1, 0, -4], "further_charges_may_be_stable": true, "transition_levels": [{"charges": "+1/0", "above_valence_band_eV": 0.62, "below_conduction_band_eV": 3.38}, {"charges": "0/-4", "above_valence_band_eV": 1.0, "below_conduction_band_eV": 2.99}], "formation_energy_with_fermi_level_at_valence_band_top_eV": {"+1": 3.4, "0": 4.02, "-1": 5.18, "-2": 6.54, "-4": 8.03}, "formation_energy_with_fermi_level_in_mid_gap_eV": 0.04, "growth_for_these_energies": {"favours_the_defect": "most", "chemical_potentials_from_elements_at_0_K_eV": {"Ti": -8.03}, "in_equilibrium_with": ["the phases into which the crystal would decompose, in its place", "O₂ gas at 1000 K and 1 bar", "solid PbO from the Materials Project", "solid PbTiO₃ from the Materials Project"]}, "opposite_growth": {"chemical_potentials_from_elements_at_0_K_eV": {"Ti": -5.23}, "in_equilibrium_with": ["the phases into which the crystal would decompose, in its place", "elemental Pb", "solid PbO from the Materials Project", "solid PbTiO₃ from the Materials Project"], "adds_to_formation_energy_eV": 2.79}, "unpaired_electrons": {"+1": 1, "0": 2, "-4": 0}, "capture_of_a_carrier": {"charge_before": 0, "captures": "electron", "zero_phonon_line_eV": 2.84, "relaxation_energy_eV": 1.2, "mean_phonon_energy_meV": 105, "huang_rhys_factor": null, "classical_barrier_to_nonradiative_capture_eV": 0.56, "emission_peak_if_radiative_eV": 1.64, "emission_width_at_300_K_eV": 0.85}}, "ground_state": {"method": "r²SCAN", "program": "our DFT code", "energy_above_hull_meV_per_atom": 34, "magnetic_order": "none"}, "notes_on_the_results": {"notes": ["Aligned by the mean electrostatic potential, HSE06's valence-band top lies 0.44 eV below r²SCAN's, and its conduction-band bottom 0.24 eV above r²SCAN's, whose gap is 3.31 eV with the supercell's settings. These values leave out spin–orbit coupling, which narrows the ground state's gap by 0.20 eV. Unless it is said below, a deep level stays put while those edges move, so its depth changes by that edge's shift.", "The level (0/−4) takes more than one electron at once (negative U), and there the charge −1 lies 0.15 eV higher, −2 lies 0.52 eV higher and −3 lies 0.42 eV higher with its hole self-trapped (and its self-interaction taken out).", "At a charge of −4, one Pb atom nearby moves 1.1 Å towards the site, and then has 3 O at 2.28 to 2.41 Å, while 2 other Pb atoms move 0.7 to 0.8 Å towards the site. At a charge of 0, with two unpaired electrons and 87% of the atoms' spin on two O, one O atom nearby moves 1.3 Å, and then has 1 O at 1.23 Å. At a charge of +1, with one unpaired electron and 90% of the atoms' spin on three O, one O atom nearby moves 1.7 Å, into the empty site, and then has 2 O at 1.36 Å.", "At a charge of −2 it or the atoms near it can rearrange, but the best such structure that was found misses being stable by 0.52 eV where it comes nearest: one O atom nearby moves 2.2 Å, and then has 1 O at 1.47 Å.", "These energies put the crystal 34 meV per atom above its competing phases of other formulas, so it is taken as level with them, which narrows the chemical potentials' range or fixes them.", "At a charge of 0 the defect can capture an electron from the conduction-band bottom, which frees 2.84 eV. The atoms then move, by 7.3 amu^½ Å in mass-weighted distance, and give 1.20 eV to phonons, so the emission peaks at 1.64 eV. Of that relaxation, 0.19 eV is the correction for the cell's size, mostly for the ions' polarisation beyond it. The motion and its forces are only those within the cell. By the forces that set off that motion, the phonons' mean energy is 105 meV, and so the Huang–Rhys factor is 11. That makes the band 0.83 eV wide at half its height in the cold, and 0.85 eV at 300 K. The two states' parabolas cross 0.56 eV up, which is the classical barrier to capture without light. Any error in HSE06's gap passes into these energies. This capture is at the level (0/−1), 1.16 eV above the valence-band top and 2.84 eV below the conduction-band bottom. That isn't among the levels above, since the state at a charge of −1 misses being stable by 0.15 eV where it comes nearest. In that state, with one unpaired electron and 88% of the atoms' spin on two O, one O atom nearby moves 1.4 Å, and then has 1 O at 1.34 Å. Stiff modes rule the phonons' mean energy, and far softer ones the atoms' motion, so that Huang–Rhys factor can't be trusted. The electron is taken from its band's edge, though by this method it first traps itself in this crystal, by 0.76 eV, which would lower the zero-phonon line by as much. In our tests in GaN, this method's emission peaks were 0.15 to 0.9 eV too low.", "At a charge of +2 at least one starting structure didn't settle, or rearranged the whole cell, and is left out. At a charge of −2 or above, the vacancy's holes can bond the anions around it in many ways. So further starting structures brought those anions together, or moved one towards the empty site. The most promising new structures, if any, were also relaxed in r²SCAN, and count where it finds them clearly lower. A still lower one isn't ruled out.", "These further numbers aren't settled. States at a charge of +4 and +3 aren't counted, since this method can't put a further, loosely held hole on the same footing as the trapped first one. If they are counted, then by r²SCAN's own states, at +4, +3, +2, +1, 0, −1, −2, −3 and −4, without the trapped one, (+4/+3) lies 0.44 eV above the valence-band top, and (+3/+1) lies 0.55 eV above the valence-band top.", "With the Fermi level at the valence-band top, the formation energy is 7.45 eV at a charge of −3. By these runs that charge is never stable.", "O₂ is taken as no richer than at 1000 K and 1 bar, and all else is at 0 K. With the Fermi level less than 1.99 eV below the conduction-band bottom its energy is below zero, so it would form until it had pushed the Fermi level back."]}, "run_times": {"this_property": ["Our DFT code, r²SCAN single point (25 atoms, 32 k-points): 38 s on 4 vCPUs (Intel Xeon Platinum 8259CL).", "Our DFT code, HSE06 single point with band energies (25 atoms, 25 k-points, bands at 4 k-points): 3.2 min on 16 vCPUs (AMD EPYC).", "Our DFT code, r²SCAN single point with band energies (25 atoms, 50 k-points, bands at 4 k-points): 32 s on 4 vCPUs (Intel Xeon 6975P-C).", "Our DFT code, r²SCAN DFPT Γ-point phonons, permittivity and Born charges with their ground state (25 atoms, 32 k-points, further k-points of its own for the field's response): 6.8 min on 4 vCPUs (Intel Xeon 6975P-C).", "pydefect, finite-size charge corrections, 61 runs: 2 to 16 s each on 4 vCPUs, summing to 3.8 min.", "Its runs, timed or not, include those on the perfect crystal, and any on an element, but not those behind its hull of competing phases."]}}